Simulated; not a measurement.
{"formula": "Ba2SrIrO6", "space_group": "C2/m", "property": "phonon spectrum", "method": {"name": "harmonic phonons by finite displacements in r²SCAN", "program": "The DFT code for the forces and phonopy 4.13 for the dynamical matrices, with our own scripts for the force constants, their interpolation and the sums", "known_error": "In our tests of r²SCAN on magnetic insulators, mostly with a U, the highest optical frequency at Γ, without any longitudinal shift, was typically 1% from the measured one and at worst 35% (17 crystals), and the entropy, which lacks the spins' part, up to 22% too low (4). Those tests had phonopy's usual interpolation, and not this one, which hasn't been tested against measurement. It's least sure for the softest sound waves, which it can make too stiff or too soft, and so for the displacements, above all in layers, chains or molecules."}, "notes": ["The force constants are from frozen waves at 6 distinct wavevectors, on a superlattice that is at least 12 Å across.", "The LO–TO splitting is from Born charges and ε∞ found by perturbation theory with PBEsol+U, on the crystal as relaxed in PBEsol+U, with a U of 2.5 eV on Ir, so the longitudinal modes and the highest frequency are less sure than the rest.", "The sums over the modes are given whether or not the crystal survives to each temperature, and leave out anharmonicity, thermal expansion and the spins' part.", "An instability between the calculated wavevectors could be missed, as could a weak one to a uniform strain.", "The Debye temperature is that of a Debye spectrum with the same mean frequency, and can lie far from the usual one, which rests on the sound waves.", "Wavevectors q are in the reciprocal axes of the conventional cell.", "The values leave out spin–orbit coupling.", "The remaining notes are on the crystal's structure and ground state.", "The magnetic orders were compared without spin–orbit coupling, which is strong on Ir, and can change which is lowest.", "r²SCAN can choose the wrong magnetic order, or give one to a crystal that really has none."], "caution": "Some of these results are doubtful; see the notes after them.", "values": {"has_imaginary_modes": null, "highest_frequency_cm-1": 755, "optical_frequencies_at_gamma_cm-1": [54, 64, 93, 95, 97, 98, 102, 109, 154, 184, 185, 193, 235, 258, 280, 323, 332, 340, 355, 361, 372, 568, 573, 586, 587, 596, 755], "frequencies_at_zone_boundary_cm-1": {"q = (1, 0, 0)": [16, 55, 65, 76, 82, 89, 93, 105, 108, 111, 131, 180, 182, 184, 197, 252, 277, 284, 334, 340, 353, 357, 401, 403, 570, 585, 591, 615, 658, 730], "q = (0, 0, 1/2)": [37, 62, 68, 68, 78, 84, 84, 108, 117, 128, 142, 156, 178, 181, 197, 231, 274, 288, 332, 336, 343, 352, 402, 403, 570, 578, 591, 598, 718, 734], "q = (1/2, 1/2, 0)": [49, 70, 73, 77, 81, 86, 104, 113, 123, 126, 139, 152, 178, 185, 195, 262, 264, 280, 338, 345, 346, 361, 388, 391, 573, 580, 592, 596, 719, 732], "q = (1, 0, 1/2)": [54, 62, 70, 78, 79, 80, 81, 109, 120, 122, 141, 162, 179, 181, 195, 236, 274, 283, 327, 345, 348, 357, 398, 401, 571, 577, 593, 594, 720, 733], "q = (1/2, 1/2, 1/2)": [63, 64, 64, 69, 70, 85, 91, 93, 110, 121, 160, 172, 183, 186, 191, 257, 270, 280, 338, 345, 346, 351, 399, 404, 578, 586, 589, 611, 662, 736]}, "dispersion_cm-1": {"(ζ, 0, 0)": {"ζ = 0": [0, 0, 0, 54, 64, 93, 95, 98, 102, 109, 119, 154, 184, 193, 210, 235, 258, 280, 323, 339, 355, 361, 372, 372, 568, 573, 587, 596, 665, 755], "ζ = 1/2*": [8, 41, 69, 80, 82, 82, 97, 99, 102, 107, 131, 157, 186, 190, 197, 244, 271, 278, 325, 343, 352, 368, 384, 388, 570, 580, 589, 601, 671, 747], "ζ = 1": [16, 55, 65, 76, 82, 89, 93, 105, 108, 111, 131, 180, 182, 184, 197, 252, 277, 284, 334, 340, 353, 357, 401, 403, 570, 585, 591, 615, 658, 730]}, "(0, ζ, 0)": {"ζ = 0": [0, 0, 0, 54, 64, 95, 97, 98, 102, 109, 120, 154, 185, 193, 210, 236, 258, 280, 332, 340, 355, 361, 366, 372, 568, 573, 586, 596, 675, 755], "ζ = 1/2*": [51, 59, 74, 76, 86, 89, 95, 108, 123, 130, 134, 160, 182, 187, 190, 265, 270, 274, 334, 345, 348, 362, 386, 393, 574, 579, 592, 600, 700, 736], "ζ = 1": [16, 55, 65, 76, 82, 89, 93, 105, 108, 111, 131, 180, 182, 184, 197, 252, 277, 284, 334, 340, 353, 357, 401, 403, 570, 585, 591, 615, 658, 730]}, "(0, 0, ζ)": {"ζ = 0": [0, 0, 0, 54, 64, 93, 95, 98, 99, 102, 125, 154, 184, 186, 218, 235, 258, 280, 323, 333, 355, 361, 372, 383, 568, 573, 587, 591, 674, 755], "ζ = 1/4*": [36, 44, 66, 68, 81, 85, 92, 100, 106, 109, 110, 159, 181, 185, 212, 234, 266, 284, 324, 334, 352, 358, 388, 394, 569, 575, 589, 594, 689, 751], "ζ = 1/2": [37, 62, 68, 68, 78, 84, 84, 108, 117, 128, 142, 156, 178, 181, 197, 231, 274, 288, 332, 336, 343, 352, 402, 403, 570, 578, 591, 598, 718, 734]}}, "density_of_states": {"bin_width_cm-1": 40, "percent_of_modes": [1, 14, 16, 7, 11, 1, 8, 2, 12, 6, 2, 0, 0, 0, 12, 2, 1, 3, 3]}, "mean_frequency_cm-1": 282, "mean_frequency_by_element_cm-1": {"Ba": 87, "Sr": 173, "Ir": 200, "O": 379}, "debye_temperature_of_the_mean_frequency_K": 540, "widest_gap_cm-1": 162, "branch_groups": [{"branches": 15, "range_cm-1": [0, 220], "kinetic_energy_percent": {"Ba": 40, "O": 27, "Sr": 19, "Ir": 14}}, {"branches": 3, "range_cm-1": [231, 288], "kinetic_energy_percent": {"O": 97}}, {"branches": 6, "range_cm-1": [323, 406], "kinetic_energy_percent": {"O": 89, "Ir": 10}}, {"branches": 4, "range_cm-1": [568, 615], "kinetic_energy_percent": {"O": 96}}, {"branches": 1, "range_cm-1": [658, 720], "kinetic_energy_percent": {"O": 94}}, {"branches": 1, "range_cm-1": [728, 755], "kinetic_energy_percent": {"O": 99}}], "zero_point_energy_meV_per_atom": 52.4, "vibrational_free_energy_meV_per_atom": {"50 K": 52, "100 K": 48, "200 K": 33, "298 K": 9, "600 K": -102, "1000 K": -308}, "vibrational_entropy_J_per_K_mol_atoms": {"50 K": 3.4, "100 K": 9.4, "200 K": 19.5, "298 K": 27.2, "600 K": 42.8, "1000 K": 55.1}, "isochoric_heat_capacity_J_per_K_mol_atoms": {"50 K": 6.1, "100 K": 11.5, "200 K": 17.6, "298 K": 20.6, "600 K": 23.6, "1000 K": 24.4}, "isochoric_specific_heat_at_298_K_J_per_g_K": 0.317, "mean_on_site_force_constant_N_per_m": {"Ba": 75, "Sr": 172, "Ir": 728, "O": 172}, "rms_displacement_along_one_axis_at_298_K_Å": null, "rms_displacement_along_one_axis_at_0_K_Å": null, "rms_displacement_by_axis_at_298_K_Å": null}, "structure": {"cell": {"a": 10.417, "b": 6.01, "c": 6.116, "beta": 125.07}, "sites": [["Ba", "4i", 0.247, 0, 0.7421], ["Sr", "2a", 0, 0, 0], ["Ir", "2d", 0, 0.5, 0.5], ["O", "4i", 0.2787, 0, 0.2177], ["O", "8j", 0.0336, 0.2737, 0.3139]], "relaxed_in": "r²SCAN", "starting_structure": "a measured one from the Crystallography Open Database"}, "ground_state": {"method": "r²SCAN", "program": "dft", "energy_above_hull_meV_per_atom": 0, "magnetic_order": "antiferromagnetic"}, "notes_on_the_results": {"notes": ["For the interpolation, each force constant, apart from the dipoles' part, which is summed by Ewald's method, is shared among its pair's periodic images, with weights that fall as the seventh power of their distance, and the shares are then adjusted to meet Born and Huang's conditions of rotational invariance and zero stress. That leaves the modes at the superlattice's own wavevectors as they were calculated.", "The optical frequencies at Γ are without the shift of the longitudinal modes, which takes none above the highest.", "The zone's boundary is listed only where a wave doubles the cell. The softest mode there has 60% of its kinetic energy on Ba and 40% on O, and moves the atoms mostly along b. O moves furthest.", "A mode at Γ or on the zone's boundary is too soft, beside the calculation's noise, to be sure of its frequency or that it's real, so the displacements are unsettled and may be far off, and the sums at 50 to 200 K are less sure than the rest.", "The forces are those of its calculated antiferromagnetic order at 0 K.", "The dispersion's lines are in the reciprocal axes of the conventional cell, and run from Γ up to the wave that doubles the primitive cell. A point with * is interpolated, which is least sure for the lowest branches, and can make a real mode imaginary, or an imaginary one real. At ζ = 0 the longitudinal modes have their shift for that direction.", "The remaining notes are on the crystal's structure and ground state.", "The crystal's relaxation began in space group R-3m with 10 atoms in the primitive cell, and didn't keep that symmetry.", "Without a U, the gap in r²SCAN of a compound with moments on an open d shell can be several times too narrow."]}, "run_times": {"this_property": ["r²SCAN single point, 85 runs (spin-polarised): from 26 s (20 atoms, 192 k-points) to 2.2 min (40 atoms, 96 k-points) on 16 vCPUs, summing to 88 min.", "PBEsol+U single point (20 atoms, 36 k-points, spin-polarised): 20 s on 4 vCPUs (AMD EPYC).", "PBEsol+U single point, 2 runs (20 atoms, spin-polarised): 14 s (144 k-points) and 15 s (120 k-points) on 16 vCPUs (AMD EPYC).", "PBEsol+U relaxation (20 atoms, 75 k-points, spin-polarised, 5 steps): 16 s on 16 vCPUs (AMD EPYC).", "PBEsol+U single point with band energies, 3 runs (20 atoms, 120 k-points, spin-polarised): from 14 s (bands at 10 k-points) to 37 s (bands at 149 k-points) on 16 vCPUs (AMD EPYC), summing to 67 s.", "PBEsol+U DFPT permittivity and Born charges with their ground state (20 atoms, 120 k-points, 240-point k-mesh for the field's response in a reduced basis, spin-polarised): 8.3 min on 16 vCPUs (AMD EPYC).", "phonopy, phonon spectrum and thermal properties from given force constants (10 atoms): 6 s on 4 vCPUs (AMD EPYC).", "phonopy, phonon spectrum and thermal properties from given force constants (10 atoms): 38 s on 1 vCPU (Intel Xeon).", "phonopy, phonon density of states from given force constants (10 atoms): 17 s on 1 vCPU (Intel Xeon).", "phonopy, phonon dispersion from given force constants (10 atoms): 1 s on 1 vCPU (Intel Xeon).", "Together these used 26 vCPU-hours."]}}